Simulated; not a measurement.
{"formula": "C4H16CoN11O3", "space_group": "C2/c", "property": "band gap", "method": {"name": "HSE06, without phonons or spin–orbit coupling, but for the values that name the coupling", "program": "dft", "known_error": ""}, "notes": ["If this gap lies between the filled and the empty d levels of Co, HSE06 may overstate it, since in pyrite it sets such levels over 1 eV farther apart than GW does (Zhang and Jiang, 2021, Front. Chem. 9, 747972).", "HSE06's band edges were sought on its k-mesh, at points where the ground state's bands lie at or near their edges, and where its own levels pointed to a narrower gap. So a place that symmetry doesn't fix is usually taken from those bands, and is only rough.", "Coordinates of k are in the reciprocal axes of the conventional cell.", "The remaining notes are on the crystal's structure and ground state.", "r²SCAN makes azides too stable beside N₂. So an azide can seem stable though the real one would release energy by giving off N₂."], "values": {"band_gap_eV": 3.75, "gap_type": "indirect, but nearly direct", "valence_top_at": "near k = (0.46, 0, −0.48)", "conduction_bottom_at": "zone-boundary point k = (1, 0, 0)", "least_direct_gap_eV": 3.78, "least_direct_gap_at": "zone-boundary point k = (0.5, 0.5, −0.5)", "band_gap_with_spin_orbit_eV": 3.75}, "structure": {"cell": {"a": 13.459, "b": 9.372, "c": 9.232, "beta": 100.02}, "sites": [["Co", "4e", 0, 0.1986, 0.25], ["C", "8f", 0.1614, 0.1319, 0.1043], ["C", "8f", 0.1847, 0.2778, 0.1714], ["O", "4e", 0, 0.8018, 0.25], ["O", "8f", 0.0538, 0.3986, 0.8528], ["N", "4e", 0, 0.669, 0.25], ["N", "8f", 0.078, 0.1877, 0.4485], ["N", "8f", 0.0869, 0.3428, 0.1857], ["N", "8f", 0.0944, 0.0587, 0.1919], ["N", "8f", 0.1262, 0.2889, 0.4994], ["N", "8f", 0.1742, 0.3832, 0.5533], ["H", "8f", 0.0543, 0.3792, 0.0842], ["H", "8f", 0.0619, 0.0283, 0.6361], ["H", "8f", 0.0954, 0.4307, 0.2527], ["H", "8f", 0.1193, 0.1434, -0.0075], ["H", "8f", 0.1358, 0.0222, 0.2876], ["H", "8f", 0.2241, 0.3445, 0.1029], ["H", "8f", 0.2299, 0.07, 0.1018], ["H", "8f", 0.2304, 0.2685, 0.2806]], "relaxed_in": "r²SCAN+rVV10", "starting_structure": "a measured one from the Crystallography Open Database"}, "ground_state": {"method": "r²SCAN+rVV10", "program": "dft", "energy_above_hull_meV_per_atom": 275, "band_gap_eV": 2.28, "magnetic_order": "none"}, "notes_on_the_results": {"notes": ["Spin–orbit coupling doesn't change the gap in r²SCAN on this structure, and so is taken not to change HSE06's."]}, "run_times": {"this_property": ["HSE06 single point with band energies (70 atoms, 18 k-points, bands at 5 k-points): 46 s on 32 vCPUs (Intel Xeon).", "r²SCAN single point, 2 runs (70 atoms): 10 s (18 k-points) and 27 s (75 k-points) on 16 vCPUs (Intel Xeon).", "r²SCAN single point with band energies, 2 runs (70 atoms, 18 k-points): 19 s (bands at 32 k-points) and 25 s (bands at 59 k-points) on 16 vCPUs (Intel Xeon).", "r²SCAN+SOC single point with band energies (70 atoms, 18 k-points, with a search for the band edges over many further k-points): 20 s on 16 vCPUs (AMD EPYC).", "Together these used 51 vCPU-minutes.", "Of these, the runs added for a study of the band edges with spin–orbit coupling (methods run: r²SCAN, r²SCAN+SOC) used 27 vCPU-minutes.", "A calculation may also rest on runs that weren't added for it."]}}